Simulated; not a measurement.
{"formula": "SrVSi2O6", "space_group": "C2/c", "property": "altermagnetism and spin splitting", "method": {"name": "r²SCAN+U (U = 1 eV on V)", "program": "dft", "known_error": "Its classing of a given order agreed with a second analysis for all 137 antiferromagnets in our tests, so it is as sure as the calculated order and structure."}, "notes": ["The remaining notes are on the crystal's structure and ground state.", "In our tests on oxides, the gap in r²SCAN with a U missed measured ones by 0.5 eV on average, and was about as often too wide as too narrow.", "r²SCAN+U can choose the wrong magnetic order, or give one to a crystal that really has none."], "structure": {"cell": {"a": 9.975, "b": 9.307, "c": 5.26, "beta": 103.8}, "sites": [["Sr", "4e", 0, 0.1969, 0.25], ["V", "4e", 0, 0.592, 0.25], ["Si", "8f", 0.2149, 0.0908, 0.782], ["O", "8f", 0.1196, 0.4176, 0.1471], ["O", "8f", 0.1437, 0.2424, 0.7042], ["O", "8f", 0.1536, 0.0156, 0.0197]], "relaxed_in": "r²SCAN+U (U = 1 eV on V)", "starting_structure": "a guess, made by putting other elements into another crystal's structure, and relaxing or resizing it with learned potentials"}, "values": {"is_altermagnet": false, "largest_spin_moment_within_a_sphere_μB": 2.26}, "ground_state": {"method": "r²SCAN+U", "program": "dft", "energy_above_hull_meV_per_atom": 0, "magnetic_order": "antiferromagnetic"}, "notes_on_the_results": {"notes": ["In the calculated order, spins are opposed in all of the V–V pairs at 3.14 Å. The real crystal's pattern can be another.", "It isn't an altermagnet, since an inversion takes one spin's atoms to the other's, which makes the two spins' bands the same at every k-point. None of the orders that were searched is one."]}}